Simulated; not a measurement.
{"series": "H that leaves one passivated site, to end in a nearby bond (at H126, a dangling bond on Si, backed by three Si) in a stack of HfSiO₄ on Si(001), by the charge", "what_changes": "the charge", "about": "These values are gathered from the members' own records, and the series may have further members that aren't given here. A pair of members is compared in the methods that have both. The methods disagree on it if two put it in opposite orders, each by more than any stated margin, and it's otherwise too close to tell if one is within that margin. Signs are counted likewise. A percentage is null where the mean size is within the margin. Agreement between methods doesn't show that they're right.", "quantities": [{"quantity": "the reverse barrier, in eV", "methods_and_checks": [{"for": ["no added charge"], "about": "Plane-wave PAW DFT, with waves that fade out about a cutoff of 510 eV and end at 561, the one k-point (¼, ¼, ¼) and 0.01 eV of Gaussian smearing. A learned potential proposed each route, and r²SCAN and HSE06 each relaxed its ends and its elastic band, unless a member's note says otherwise. The other hybrids are single points on HSE06's path, and the other functionals on r²SCAN's. Each member has its own lowest route, so the partner atoms can differ, as well as what the series changes. A route has a start and an end. Each is this route's own local minimum, with the reactants or the products side by side, and their lowest form can lie well under it. Against 10 measured activation energies of H₂'s reaction with dangling bonds and of the H's loss, with zero-point terms, HSE06 was 0.35 eV off on average (16% of their size). That missed our marks, but beat predicting no change between like cases. The others' mean misses were: HISS 0.36 eV (17%), r²SCAN 0.39 eV (18%). At the Si and Ge of a channel, its barriers counted from H₂ in the gas were on average 0.33 eV too low (21%), and its energies to free an H atom 0.48 eV too high (18%). Some of the measured barriers count from H₂ dissolved in the oxide, which could move that first error by 0.1 eV (6%) either way. Those are all in Si, SiGe, SiC or SiO₂, and no other material's, passivant's or step's energy was checked."}, {"for": ["+1"], "about": "Plane-wave PAW DFT, with waves that fade out about a cutoff of 510 eV and end at 561, the one k-point (¼, ¼, ¼) and 0.01 eV of Gaussian smearing. A learned potential proposed each route, and r²SCAN and HSE06 each relaxed its ends and its elastic band, unless a member's note says otherwise. The other hybrids are single points on HSE06's path, and the other functionals on r²SCAN's. Each member has its own lowest route, so the partner atoms can differ, as well as what the series changes. A route has a start and an end. Each is this route's own local minimum, with the reactants or the products side by side, and their lowest form can lie well under it. Against 10 measured activation energies of H₂'s reaction with dangling bonds and of the H's loss, with zero-point terms, HSE06 was 0.35 eV off on average (16% of their size). That missed our marks, but beat predicting no change between like cases. The others' mean misses were: HISS 0.36 eV (17%), r²SCAN 0.39 eV (18%). At the Si and Ge of a channel, its barriers counted from H₂ in the gas were on average 0.33 eV too low (21%), and its energies to free an H atom 0.48 eV too high (18%). Some of the measured barriers count from H₂ dissolved in the oxide, which could move that first error by 0.1 eV (6%) either way. Those are all in Si, SiGe, SiC or SiO₂, and no other material's, passivant's or step's energy was checked. "}], "members": [{"member": "no added charge", "note": "It breaks Si1–Si16 and Si8–H235. It forms Si1–H235 and Si16–H235.", "HSE06": 0.6, "HISS": 0.7, "r²SCAN": 0.58, "RPBE": 0.49}, {"member": "+1", "note": "It breaks Si1–Si16 and Si8–H235. It forms Si1–H235 and Si16–H235.", "HSE06": 0.53, "HISS": 0.66, "r²SCAN": 0.5}], "agreement": {"margin": 0.05, "all methods": {"on_each_member's_sign": {"agree": 2, "disagree": 0}, "on_each_pair's_order": {"agree": 0, "disagree": 0, "too_close_to_tell": 1}}, "HISS against HSE06": {"on_each_member's_sign": {"agree": 2, "disagree": 0}, "on_each_pair's_order": {"agree": 0, "disagree": 0, "too_close_to_tell": 1}, "mean_difference": 0.115, "mean_absolute_difference_as_percent_of_the_mean_size": 20.4, "mean_absolute_difference_in_changes_between_members_as_percent_of_their_mean_size": 42.9}, "r²SCAN against HSE06": {"on_each_member's_sign": {"agree": 2, "disagree": 0}, "on_each_pair's_order": {"agree": 1, "disagree": 0}, "mean_difference": -0.025, "mean_absolute_difference_as_percent_of_the_mean_size": 4.4, "mean_absolute_difference_in_changes_between_members_as_percent_of_their_mean_size": 14.3}}}, {"quantity": "the top's height over the separated reactants, with the site neutral, any molecule in the gas and any carrier at the band edge of Si, in eV", "methods_and_checks": [{"for": ["no added charge"], "about": "Plane-wave PAW DFT, with waves that fade out about a cutoff of 510 eV and end at 561, the one k-point (¼, ¼, ¼) and 0.01 eV of Gaussian smearing. A learned potential proposed each route, and r²SCAN and HSE06 each relaxed its ends and its elastic band, unless a member's note says otherwise. The other hybrids are single points on HSE06's path, and the other functionals on r²SCAN's. Each member has its own lowest route, so the partner atoms can differ, as well as what the series changes. A route has a start and an end. Each is this route's own local minimum, with the reactants or the products side by side, and their lowest form can lie well under it. Against 10 measured activation energies of H₂'s reaction with dangling bonds and of the H's loss, with zero-point terms, HSE06 was 0.35 eV off on average (16% of their size). That missed our marks, but beat predicting no change between like cases. The others' mean misses were: HISS 0.36 eV (17%), r²SCAN 0.39 eV (18%). At the Si and Ge of a channel, its barriers counted from H₂ in the gas were on average 0.33 eV too low (21%), and its energies to free an H atom 0.48 eV too high (18%). Some of the measured barriers count from H₂ dissolved in the oxide, which could move that first error by 0.1 eV (6%) either way. Those are all in Si, SiGe, SiC or SiO₂, and no other material's, passivant's or step's energy was checked."}, {"for": ["+1"], "about": "Plane-wave PAW DFT, with waves that fade out about a cutoff of 510 eV and end at 561, the one k-point (¼, ¼, ¼) and 0.01 eV of Gaussian smearing. A learned potential proposed each route, and r²SCAN and HSE06 each relaxed its ends and its elastic band, unless a member's note says otherwise. The other hybrids are single points on HSE06's path, and the other functionals on r²SCAN's. Each member has its own lowest route, so the partner atoms can differ, as well as what the series changes. A route has a start and an end. Each is this route's own local minimum, with the reactants or the products side by side, and their lowest form can lie well under it. Against 10 measured activation energies of H₂'s reaction with dangling bonds and of the H's loss, with zero-point terms, HSE06 was 0.35 eV off on average (16% of their size). That missed our marks, but beat predicting no change between like cases. The others' mean misses were: HISS 0.36 eV (17%), r²SCAN 0.39 eV (18%). At the Si and Ge of a channel, its barriers counted from H₂ in the gas were on average 0.33 eV too low (21%), and its energies to free an H atom 0.48 eV too high (18%). Some of the measured barriers count from H₂ dissolved in the oxide, which could move that first error by 0.1 eV (6%) either way. Those are all in Si, SiGe, SiC or SiO₂, and no other material's, passivant's or step's energy was checked. "}], "members": [{"member": "no added charge", "note": "It breaks Si1–Si16 and Si8–H235. It forms Si1–H235 and Si16–H235.", "HSE06": 2.51, "HISS": 2.79, "r²SCAN": 2.41, "RPBE": 2.26}, {"member": "+1", "note": "It breaks Si1–Si16 and Si8–H235. It forms Si1–H235 and Si16–H235.", "HSE06": 2.26, "HISS": 2.26, "r²SCAN": 2.38}], "agreement": {"margin": 0.05, "all methods": {"on_each_member's_sign": {"agree": 2, "disagree": 0}, "on_each_pair's_order": {"agree": 0, "disagree": 0, "too_close_to_tell": 1}}, "HISS against HSE06": {"on_each_member's_sign": {"agree": 2, "disagree": 0}, "on_each_pair's_order": {"agree": 1, "disagree": 0}, "mean_difference": 0.14, "mean_absolute_difference_as_percent_of_the_mean_size": 5.9, "mean_absolute_difference_in_changes_between_members_as_percent_of_their_mean_size": 112.0}, "r²SCAN against HSE06": {"on_each_member's_sign": {"agree": 2, "disagree": 0}, "on_each_pair's_order": {"agree": 0, "disagree": 0, "too_close_to_tell": 1}, "mean_difference": 0.01, "mean_absolute_difference_as_percent_of_the_mean_size": 4.6, "mean_absolute_difference_in_changes_between_members_as_percent_of_their_mean_size": 88.0}}}]}